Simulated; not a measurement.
{"property": "formation energy and charge levels of a defect in a 2D semiconductor or insulator", "host": "monolayer MoS₂ (2H)", "formula": "MoS2", "defect": "Se on a site of S beside a vacancy on a site of S across the layer", "symbol": "Se_S–v_S(across)", "series": ["Atoms on a site of S, beside a vacancy on a site of S across the layer, in monolayer MoS₂, with what is put in changing", "Monolayers with Se on the site of an anion beside a vacancy on the site of an anion across the layer, with the host changing"], "method": "Plane-wave PAW DFT in our DFT code, on a free-standing monolayer that repeats only in its plane, with no symmetry and no vibrations. r²SCAN+rVV10 made 63 rough relaxations in a cell of 48 sites at one k-point, from different sites, remade bonds, random moves and net spins, and from the lowest neutral shapes among 120 relaxations in the learned potential PET-MAD and in another. r²SCAN+rVV10 relaxed the lowest few at each charge in the main cell of 108 sites at Γ, and HSE06, which has no dispersion here, relaxed the lowest few of those, and each charge's shape at the next. r²SCAN+rVV10 also tried HSE06's lowest. rev-vdW-DF2 relaxed only r²SCAN+rVV10's lowest, or failing that HSE06's. Each of these three functionals has its own lattice, which is held. Forces were brought under 0.025 eV/Å. The charges from −2 to +2 were tried. The screened hybrid is a single point on HSE06's structure. It is r²SCAN with a share of exact exchange that follows the sheet's calculated screening, from 6% at short range to 100% at long range. Spin–orbit coupling is only in the values that name it, which are single points with any moment along the normal. Each listed charge's lowest state in the main cell was tested by our DFT code's search for lower electronic states. A charged cell is corrected to a lone defect by our own form of the dielectric-slab correction (after Komsa and others, Phys. Rev. X 4, 031044), with r²SCAN+rVV10's static polarisabilities and the far atoms' potentials.", "lab_check_and_known_error": "This kind missed its lab check for levels, sites and ionisation energies, and passed it for the type of doping. The levels were measured by tunnelling in Mo and W dichalcogenides on substrates, while these sheets are free, and are themselves uncertain by 0.1 to 0.35 eV. With spin–orbit shifts added, HSE06's one-electron levels missed 21 measured depths by 0.30 eV on average (14% of the gap, against a mark of 10%), mostly by being shallower, and ordered 87% of clearly different pairs rightly. Its charge transition levels missed 12 by 0.29 eV (15%), the screened hybrid's by 0.27 (14%), and both ordered only 55% rightly. HSE06 had the measured type of doping in 24 of 26 cases, and the site, shape or spin in 10 of 14, some of them measured on thicker crystals, and two hosts' ionisation energies missed by 3% on average. Before doubtful measurements were set aside those were 25 of 29, 10 of 15 and, for three hosts, 6%. No formation energy was checked against a measurement. In r²SCAN+rVV10, and mostly in Mo and W dichalcogenides, a cell about twice as large moved formation energies and levels by 0.02 eV on average (under 1% of the mean energy or gap), though a shallow carrier's can move by 0.2. In that functional VASP repeated 49 formation energies to 0.02 eV on average (0.7% of their mean size), and 99 levels to under 0.01 eV (0.3% of the gap). In 59 cases from across this kind, a search with three times the starts found an HSE06 state that was over 0.1 eV lower (4% of a typical gap) at 10 of 195 charges, by up to 0.85 eV, though at none in a Mo or W dichalcogenide.", "definitions": "A defect counts as named while its guests stay near their sites and no other atom leaves its own by most of a bond. Other defects of the same atoms, such as swaps, weren't searched in full. Charge transition levels are thermodynamic, between the lowest shapes and spins found at each charge, and include the weakly screened energy of charging a sheet in vacuum. Of the band gaps, only the screened hybrid's and G₀W₀'s have that energy too, so a level just beyond another method's edge (a negative depth) can be inside a free sheet's gap. The screened hybrid's depths can be a few tenths of an eV too large, as its gap is mostly wider than G₀W₀'s and lacks spin–orbit coupling. A substrate or a dielectric would narrow the gap, and make donors and acceptors shallower. A carrier spreads over the cell if its mean weight on the outer half of the atoms is over 60% of that on all. A charge that is only such a carrier isn't counted, and a method that doesn't hold a charge has no value for its levels. A defect that is positive at mid-gap acts as a donor, and one that is negative as an acceptor, while a neutral one may still be a deep trap. There two charges are given where a level lies within 0.1 eV, and a neutral defect's spread carrier counts as given up. The screening length is 2π times the in-plane polarisability. One-electron levels are Kohn–Sham eigenvalues above that method's valence band, aligned by the far atoms with no charge correction. They're among the ten bands on either side of the last filled one, less those that spread over the cell. Without spin or spin–orbit coupling each holds two electrons. HSE06's solid reservoirs have r²SCAN+rVV10's cells, which are scaled to its own minimum unless they hold layers, chains or molecules. In a limit that is rich in one of the host's elements, the monolayer sets the other's, and no further compound is considered. A method in which the monolayer is unstable against its elements has no such limits. Heights count from the bent sheet, and nearest atoms are in Å from the defect's middle, with z along the normal. Moments are Hirshfeld's. A small v is a vacancy.", "notes": ["At the charge +2, HSE06 didn't hold a further hole at the defect.", "In r²SCAN+rVV10 the level to the charge -2 lies well inside the conduction band, and isn't listed."], "host_values": {"lattice_constants_Å": {"HSE06": [3.15], "r²SCAN+rVV10": [3.172], "rev-vdW-DF2": [3.17]}, "bonds_in_HSE06_Å": {"Mo–S": [2.39]}, "band_gap_eV": {"HSE06": 2.22, "screened hybrid": 2.75, "r²SCAN+rVV10": 1.77, "rev-vdW-DF2": 1.73, "r²SCAN+rVV10 with spin–orbit coupling": 1.73, "G₀W₀ from r²SCAN, on HSE06's structure": 2.49}, "valence_band_from_the_vacuum_eV": {"HSE06": -6.38, "screened hybrid": -6.66, "r²SCAN+rVV10": -6.16, "rev-vdW-DF2": -6.16, "r²SCAN+rVV10 with spin–orbit coupling": -6.12}, "static_screening_length_in_r²SCAN+rVV10_Å": 42.2, "formation_energy_eV_per_formula_unit": {"HSE06": -2.92, "r²SCAN+rVV10": -2.78, "rev-vdW-DF2": -2.68}}, "formation_energy_when_neutral_eV": {"from solid Se (P3_121) and α-S": {"HSE06": 3.31, "r²SCAN+rVV10": 3.41, "rev-vdW-DF2": 3.32}, "on the two limits": "They are lower bounds, since a guest's own compounds with the host's elements may form first, which can raise them by several eV.", "Mo-rich, with Se from solid Se (P3_121)": {"HSE06": 0.38, "r²SCAN+rVV10": 0.63, "rev-vdW-DF2": 0.64}, "S-rich, with Se from solid Se (P3_121)": {"HSE06": 3.31, "r²SCAN+rVV10": 3.41, "rev-vdW-DF2": 3.32}}, "energy_to_part_it_into_its_two_neutral_defects_eV": {"HSE06": -0.09, "r²SCAN+rVV10": -0.08, "rev-vdW-DF2": -0.08}, "charge_with_the_Fermi_level_at_mid_gap": {"HSE06": "0", "screened hybrid": "0", "r²SCAN+rVV10": "0", "rev-vdW-DF2": "0"}, "charges_stable_within_the_gap": {"HSE06": [0, -1], "screened hybrid": [1, 0, -1]}, "charge_transition_levels": [{"transition": "(+1/0)", "from_the_vacuum_eV": {"HSE06": -6.5, "screened hybrid": -6.51}, "above_the_valence_band_eV": {"HSE06": -0.13, "screened hybrid": 0.15}, "below_the_conduction_band_eV": {"HSE06": 2.35, "screened hybrid": 2.6}}, {"transition": "(0/-1)", "from_the_vacuum_eV": {"HSE06": -4.64, "screened hybrid": -4.6, "r²SCAN+rVV10": -4.61, "rev-vdW-DF2": -4.55, "r²SCAN+rVV10 with spin–orbit coupling": -4.6}, "above_the_valence_band_eV": {"HSE06": 1.74, "screened hybrid": 2.06, "r²SCAN+rVV10": 1.55, "rev-vdW-DF2": 1.61, "r²SCAN+rVV10 with spin–orbit coupling": 1.52}, "below_the_conduction_band_eV": {"HSE06": 0.48, "screened hybrid": 0.7, "r²SCAN+rVV10": 0.21, "rev-vdW-DF2": 0.12, "r²SCAN+rVV10 with spin–orbit coupling": 0.21}}], "agreement_of_the_methods": "HSE06, r²SCAN+rVV10 and rev-vdW-DF2 agree on the sign of the formation energy from the elements, and span 0.10 eV, or 3% of the largest. HSE06, screened hybrid, r²SCAN+rVV10 and rev-vdW-DF2 agree on its charge at mid-gap. From the vacuum, the 2 functionals' (+1/0) levels span 0.01 eV, or 0% of HSE06's gap. From the vacuum, the 4 functionals' (0/-1) levels span 0.09 eV, or 4% of HSE06's gap.", "states": [{"charge": 1, "method": "HSE06", "net_spin_μB": 1, "structure": "One Se lies 0.18 Å outwards from a site of S, with 3 Mo at 2.49 Å. A site of S is empty, and around it Mo–Mo is 3.17 Å, against 3.15 Å in the perfect sheet. The two sites are 3.10 Å apart, one above the other.", "largest_moments_μB": ["Mo 0.21", "Mo 0.21", "Mo 0.21"], "Bader_charges_e": ["Se -0.46"], "one_electron_levels_in_the_gap_eV": {"HSE06": ["1.41 (×2): up, empty, 71% on Mo, 29% on S", "0.47: down, empty, 70% on Mo, 28% on S", "1.77 (×2): down, empty, 71% on Mo, 28% on S"]}, "charge_correction_eV": 0.77, "nearest_atoms": ["Se 0.00 0.00 1.79", "Mo 0.00 -1.83 0.10", "Mo -1.58 0.91 0.10", "Mo 1.58 0.91 0.10", "S -1.55 2.67 -1.49", "S 1.54 -2.67 -1.49", "S 3.08 0.00 -1.49", "S 1.54 2.67 -1.49", "S -3.08 0.00 -1.49", "S -1.54 -2.67 -1.49", "S -1.61 2.73 1.61", "S 1.56 -2.76 1.61", "S 3.17 0.03 1.61", "S 1.61 2.73 1.61", "S -3.17 0.03 1.61", "S -1.56 -2.76 1.61"]}, {"charge": 0, "method": "HSE06", "net_spin_μB": 0, "structure": "One Se lies 0.25 Å outwards from a site of S, with 3 Mo at 2.48 Å. A site of S is empty, and around it Mo–Mo is 3.07 Å, against 3.15 Å in the perfect sheet. The two sites are 3.10 Å apart, one above the other.", "Bader_charges_e": ["Se -0.47"], "one_electron_levels_in_the_gap_eV": {"HSE06": ["0.06: filled, 64% on Mo, 36% on S", "1.83 (×2): empty, 71% on Mo, 28% on S"], "r²SCAN+rVV10 with spin–orbit coupling": ["1.27 (×2): empty", "1.32 (×2): empty"]}, "nearest_atoms": ["Se 0.00 0.00 1.88", "Mo 0.00 -1.77 0.15", "Mo -1.54 0.89 0.14", "Mo 1.54 0.89 0.14", "S -1.52 2.64 -1.46", "S -3.05 0.00 -1.46", "S 1.53 -2.64 -1.46", "S 3.05 0.00 -1.46", "S 1.52 2.64 -1.46", "S -1.53 -2.64 -1.46", "S -3.16 0.03 1.63", "S -1.60 2.73 1.63", "S 1.56 -2.75 1.63", "S 3.16 0.03 1.63", "S 1.60 2.73 1.63", "S -1.56 -2.75 1.63"]}, {"charge": -1, "method": "HSE06", "net_spin_μB": 1, "structure": "One Se lies 0.24 Å outwards from a site of S, with 3 Mo at 2.49 Å. A site of S is empty, and around it Mo–Mo is 3.09 (×2) and 3.20 Å, against 3.15 Å in the perfect sheet. The two sites are 3.10 Å apart, one above the other.", "largest_moments_μB": ["Mo 0.62", "Mo 0.62", "Mo -0.30", "Mo -0.08"], "Bader_charges_e": ["Se -0.53"], "one_electron_levels_in_the_gap_eV": {"HSE06": ["0.10: up, filled, 69% on Mo, 29% on S", "0.95: up, filled, 71% on Mo, 28% on S", "2.17: up, empty, 76% on Mo, 24% on S", "0.34: down, filled, 70% on Mo, 28% on S", "2.17: down, empty, 75% on Mo, 24% on S"], "r²SCAN+rVV10 with spin–orbit coupling": ["0.11: filled", "0.30: filled", "1.05: filled", "1.62: empty", "1.66: empty"]}, "charge_correction_eV": 0.75, "nearest_atoms": ["Se 0.00 0.01 1.88", "Mo 0.00 -1.77 0.15", "Mo 1.60 0.87 0.19", "Mo -1.60 0.87 0.18", "S -1.53 -2.63 -1.46", "S 1.53 -2.63 -1.46", "S -1.54 2.62 -1.44", "S 1.54 2.62 -1.44", "S -3.07 -0.02 -1.46", "S 3.07 -0.02 -1.45", "S 1.57 -2.76 1.63", "S -1.57 -2.76 1.63", "S -1.59 2.75 1.64", "S 1.59 2.76 1.65", "S 3.21 -0.01 1.67", "S -3.20 -0.01 1.66"]}], "run_times": ["r²SCAN+rVV10 single point in our DFT code (48 atoms): 16 s on 4 vCPUs (AMD EPYC).", "r²SCAN+rVV10 rough relaxations of the search, up to eight in turn, in our DFT code, 17 runs (47 atoms): 20 to 713 s each on 4 vCPUs (AMD EPYC 9755).", "relaxations with a learned potential, and not DFT (47 atoms): 5 s on one shared H100.", "relaxations with the learned potential PET-MAD, and not DFT (47 atoms): 138 s on 16 vCPUs (AMD EPYC).", "r²SCAN+rVV10 single point in our DFT code, 4 runs (107 to 108 atoms): 25 to 116 s each on 16 vCPUs (AMD EPYC, Intel Xeon 6975P-C).", "r²SCAN+rVV10 relaxation in our DFT code, 10 runs (107 atoms): 57 to 187 s each on 16 vCPUs (AMD EPYC 9755, Intel Xeon 6975P-C).", "HSE06 single point in our DFT code (108 atoms): 13 s on one H200.", "HSE06 relaxation in our DFT code, 4 runs (107 atoms): 11 to 26 s each on one H100.", "HSE06 search for a lower electronic state in our DFT code, 3 runs (107 atoms): 37 to 46 s each on one H100.", "screened hybrid single point in our DFT code (108 atoms): 22 s on one H200.", "screened hybrid single point with a search for a lower electronic state in our DFT code, 3 runs (107 atoms): 43 to 85 s each on one H100.", "rev-vdW-DF2 single point in our DFT code (108 atoms): 21 s on 16 vCPUs (AMD EPYC).", "rev-vdW-DF2 relaxation with a search for a lower electronic state in our DFT code, 3 runs (107 atoms): 74 to 227 s each on 16 vCPUs (AMD EPYC 9755, Intel Xeon 6975P-C).", "r²SCAN+rVV10 search for a lower electronic state in our DFT code, 2 runs (107 atoms): 349 to 485 s each on 16 vCPUs (AMD EPYC 9755).", "r²SCAN+rVV10 spin–orbit single point in our DFT code (108 atoms): 10 s on one H200.", "r²SCAN+rVV10 spin–orbit single point with a search for a lower electronic state in our DFT code, 2 runs (107 atoms): 19 to 31 s each on one H100."]}